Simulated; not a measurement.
{"formula": "Cs2TiH4F10", "space_group": "P2_1/c", "property": "refractive index and optical absorption", "method": {"name": "r²SCAN by independent particles, moved to HSE06's gap, without excitons, local fields, phonons or spin–orbit coupling", "program": "dft", "known_error": "In our tests on 54 crystals with direct gaps over 1.2 eV, it missed the refractive index measured below the gap by 3% on average, while Abbe numbers were about a quarter too high, and absorption near the edge was often only half the measured."}, "notes": ["The onsets share the error of HSE06's gap. We have no test on such crystals, and in our tests on other compounds of early transition metals HSE06 was usually wider than the measured gap, mostly an edge of absorption, by 0.4 to 1.0 eV.", "The remaining notes are on the crystal's structure and ground state.", "The gap of a halide in r²SCAN is typically 25 to 35% too narrow, by our tests."], "values": {"refractive_index_at_long_wavelengths": 1.45, "electronic_permittivity": 2.11, "refractive_index_at_589_nm": 1.46, "refractive_index_at_589_nm_by_polarisation": {"at 6° from c": 1.44, "along b": 1.46, "nearly perpendicular to the bc plane": 1.48}, "birefringence_at_long_wavelengths": 0.044, "birefringence_at_589_nm": 0.045, "abbe_number": 68, "onset_of_direct_absorption_at_1_per_μm_eV": 7.27, "onset_above_band_gap_eV": 0.13, "onset_of_direct_absorption_at_10_per_μm_eV": 7.47, "direct_absorption_at_589_nm_per_μm": 0, "efficiency_of_an_ideal_solar_cell_0.5_μm_thick_by_direct_absorption_percent": 0.0}, "structure": {"cell": {"a": 7.681, "b": 7.08, "c": 10.319, "beta": 115.69}, "sites": [["Cs", "4e", 0.368, 0.2157, 0.8343], ["Ti", "2a", 0, 0, 0], ["H", "4e", 0.1762, 0.5974, 0.9985], ["H", "4e", 0.2212, 0.7028, 0.7718], ["F", "4e", 0.0244, 0.7501, 0.4485], ["F", "4e", 0.0467, 0.582, 0.6868], ["F", "4e", 0.2631, 0.0341, 0.0635], ["F", "4e", 0.2794, 0.5068, 0.0328], ["F", "4e", 0.3393, 0.7275, 0.3204]], "relaxed_in": "r²SCAN", "starting_structure": "a guess, made by putting other elements into another crystal's structure, and relaxing or resizing it with learned potentials"}, "ground_state": {"method": "r²SCAN", "program": "dft", "energy_above_hull_meV_per_atom": 0, "magnetic_order": "none"}, "notes_on_the_results": {"notes": ["Every transition is moved up by 1.68 eV, which makes the least direct gap 7.15 eV, as in HSE06. That is also its band gap, to within 0.02 eV.", "The transition across r²SCAN's least direct gap, at Γ, is forbidden or nearly so: its Kane energy 2|p|²/m is under 0.01 eV. The first transition at that point whose mean Kane energy is 1 eV or more lies 0.62 eV higher.", "The polarisations' onsets lie close together: their spread, from where one reaches 1 per μm to where all do, is 0.06 eV.", "Up to 14 eV, the mean ε₂, smoothed by 0.1 eV, has peaks of 3.1 at 7.7 eV, 0.62 at 8.7 eV, 1.7 at 10.5 eV and 1.9 at 11.2 eV."]}, "run_times": {"this_property": ["HSE06 single point with band energies (34 atoms, 12 k-points, bands at 9 k-points): 32 s on 16 vCPUs (Intel Xeon).", "r²SCAN single point with independent-particle optics (34 atoms, 36 k-points, 18-point k-mesh for the optics, 220 bands, k·p interpolation between the k-points): 33 s on 16 vCPUs (Intel Xeon).", "r²SCAN single point with independent-particle optics (34 atoms, 36 k-points, 1 k-point for the optics, 76 empty bands): 38 s on 16 vCPUs (Intel Xeon).", "Together these used 27 vCPU-minutes."]}}